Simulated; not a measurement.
{"material": "CuPd(110) on Ga₂O₃(01−12) (corundum structure)", "family": "metal films on oxides and halides", "design": {"metal": "CuPd(110)", "substrate": "alpha-Ga2O3(01-12)"}, "interface": "CuPd(110) on Ga₂O₃(01−12) (corundum structure)", "metal_structure": "caesium chloride", "model": "A clean film on a clean face, at 0 K. It is strained to a common cell with at least six of its atoms to a layer, and never to a smaller one or a multiple of that, even where the two lattices match, so it usually meets the face at many different sites. The work of adhesion is the work to part them, or twice the metal's surface energy if that is less. The contact angle follows from it by the Young–Dupré equation.", "method": "r²SCAN+rVV10 with PAW at 450 eV, in the DFT code. The learned potential PET-MAD searched for the face's reconstruction and the film's placing, and DFT relaxed the lowest that it found, with the ceramic's lower half held and the film's outer layers rigid. There is no dipole correction. Each material's crystal and surface energy, and an insulator's band edges, were calculated once beforehand, and aren't among this design's timed runs.", "check_against_measurements": {"summary": "The work of adhesion was compared with published wetting, mostly read at second hand (Harding 1970, Ogino 1973, Li 1992, Gladkikh 2015, and others). Nearly all is of liquid drops, whose works were divided by 0.78, the median ratio of the liquids' measured tensions to the calculated surface energies. On 46 pairs, changes were 0.73 J/m² off, against 0.84 for predicting none, but changes of substrate alone were no better than predicting none, and Fe, Co and Ni on silica came out about 1 J/m² too low. So the least change is supported only for a change of metal. A single contact angle, fitted to all pairs, does better, at 0.60. Pairs that reacted in the laboratory were left out, though some are allowed here, such as Ti on MgO. The angle was not scored, and the height and the barrier are unchecked. Three pairs that were found later, on Y₂O₃ and BaTiO₃, were missed by 0.4 to 0.6 J/m², and leave those figures nearly as they are. Only 16 of the listed crystals were compared, so the rest are unchecked, as are films of Sb, Bi and compounds.", "properties": {"work of adhesion": {"bar": "missed, with an error in a change of 0.73 J/m² where at most 0.45 was allowed, and 73% of signs right where 80% were needed", "least_change_taken_as_resolved": "0.8 J/m²"}}, "failed": {"a work of adhesion's change between two substrates": "an error in a change of 0.68 J/m², against a bar of 0.45 and 0.60 for predicting no change"}}, "known_limit": "The work to part is the strained film's, while the metal's surface energy is the unstrained one. The contact angle, the cap on the work of adhesion and any interface energy therefore mix the two, and may be biased where the strain changes the film's area by over 5%, as it does in this cell. The size of that bias wasn't calculated.", "warnings": ["The film is perfectly ordered, and none of its elements is let gather at a face. Its contact angle is only formal."], "work_of_adhesion_J_per_m2": 1.56, "work_to_part_J_per_m2": 1.56, "work_to_part_before_sides_relax_J_per_m2": 1.95, "work_to_part_by_PET_MAD_J_per_m2": 1.22, "given_back_as_sides_relax_J_per_m2": {"film": 0.1, "ceramic": 0.29}, "contact_angle_degrees": 102, "metal_surface_energy_J_per_m2": 1.95, "ceramic_surface_energy_mean_of_both_faces_J_per_m2": 1.77, "first_layer_above_highest_ceramic_atom_angstrom": 1.96, "first_layer_to_nearest_ceramic_atom": {"Cu–O": {"least_angstrom": 2.0, "mean_angstrom": 2.41, "film_atoms": 6, "film_atoms_near_the_least": 3, "near_means_within_angstrom": 0.35}, "Cu–Ga": {"least_angstrom": 2.48, "mean_angstrom": 2.77, "film_atoms": 6, "film_atoms_near_the_least": 4, "near_means_within_angstrom": 0.35}, "Pd–O": {"least_angstrom": 2.17, "mean_angstrom": 2.55, "film_atoms": 6, "film_atoms_near_the_least": 3, "near_means_within_angstrom": 0.35}, "Pd–Ga": {"least_angstrom": 2.46, "mean_angstrom": 2.72, "film_atoms": 6, "film_atoms_near_the_least": 4, "near_means_within_angstrom": 0.35}}, "in_the_top_angstrom_of_a_cell_of_the_bare_face": "4 O and 2 Ga", "area_angstrom2": 79.3, "film_principal_strains": [0.0338, 0.0271], "angle_as_laid_between_film_shortest_in_plane_bond_and_face_shortest_repeat_degrees": 19.6, "k_mesh": [5, 2, 1], "electron_barrier_with_HSE06_edges_eV": 1.52, "ceramic_HSE06_gap_on_its_mesh_eV": 4.76, "barrier_range_over_the_middle_atoms_eV": 0.16, "barrier_definition": "The bulk's HSE06 conduction edge, lined up on the electrostatic potential at the slab's middle atoms, less the slab's r²SCAN+rVV10 Fermi level. The range is the span of those atoms' line-ups. That span is between single sites of a thin, relaxed slab, and isn't the mean's error. In 173 test designs the innermost atoms alone moved the mean by at most about 0.25 eV.", "bulk_HSE06_and_r2SCAN_edges_seconds_on_16_CPUs": 32, "crystals": ["CuPd is indexed in Pm-3m, with a = 2.966 Å, as DFT relaxed it. It started from the Crystallography Open Database's entry 9008813, which PET-MAD relaxed first."], "structure_relaxed_by_PET_MAD": {"cell_angstrom": [[0.0, 5.311, 0.0], [-14.923, 0.0, 0.0], [0.0, 0.0, 28.671]], "elements": ["O", "O", "O", "O", "O", "O", "Ga", "Ga", "Ga", "Ga", "Ga", "Ga", "O", "O", "O", "O", "O", "O", "Ga", "Ga", "Ga", "Ga", "Ga", "Ga", "O", "O", "O", "O", "O", "O", "O", "O", "O", "O", "O", "O", "Ga", "Ga", "Ga", "Ga", "Ga", "Ga", "O", "O", "O", "O", "O", "O", "Ga", "Ga", "Ga", "Ga", "Ga", "Ga", "O", "O", "O", "O", "O", "O", "O", "O", "O", "O", "O", "O", "Ga", "Ga", "Ga", "Ga", "Ga", "Ga", "O", "O", "O", "O", "O", "O", "Ga", "Ga", "Ga", "Ga", "Ga", "Ga", "O", "O", "O", "O", "O", "O", "Pd", "Pd", "Pd", "Pd", "Pd", "Pd", "Cu", "Cu", "Cu", "Cu", "Cu", "Cu", "Pd", "Pd", "Pd", "Pd", "Pd", "Pd", "Cu", "Cu", "Cu", "Cu", "Cu", "Cu", "Pd", "Pd", "Pd", "Pd", "Pd", "Pd", "Cu", "Cu", "Cu", "Cu", "Cu", "Cu", "Pd", "Pd", "Pd", "Pd", "Pd", "Pd", "Cu", "Cu", "Cu", "Cu", "Cu", "Cu"], "positions_angstrom": [[-8.204, 4.218, 5.5], [-3.229, 4.218, 5.5], [-13.178, 4.218, 5.5], [-9.21, 1.563, 5.5], [-4.236, 1.563, 5.5], [-14.185, 1.563, 5.5], [-7.628, 0.678, 5.912], [-2.653, 0.678, 5.912], [-12.602, 0.678, 5.912], [-9.786, 3.334, 5.912], [-4.812, 3.334, 5.912], [-14.761, 3.334, 5.912], [-5.939, 4.802, 6.48], [-0.965, 4.802, 6.48], [-10.914, 4.802, 6.48], [-6.5, 2.147, 6.481], [-1.526, 2.147, 6.481], [-11.475, 2.147, 6.481], [-7.426, 3.638, 7.292], [-2.451, 3.638, 7.292], [-12.4, 3.638, 7.292], [-9.988, 0.983, 7.292], [-5.014, 0.983, 7.292], [-0.039, 0.983, 7.292], [-8.238, 0.244, 7.727], [-3.264, 0.244, 7.727], [-13.213, 0.244, 7.727], [-9.175, 2.899, 7.727], [-4.201, 2.899, 7.727], [-14.15, 2.899, 7.727], [-5.742, 1.14, 9.079], [-0.768, 1.14, 9.079], [-10.716, 1.14, 9.079], [-6.696, 3.795, 9.079], [-1.721, 3.795, 9.079], [-11.67, 3.795, 9.079], [-9.947, 3.031, 9.455], [-4.972, 3.031, 9.455], [-14.921, 3.031, 9.455], [-7.466, 0.375, 9.455], [-2.491, 0.375, 9.455], [-12.44, 0.375, 9.455], [-8.438, 1.841, 10.206], [-3.464, 1.841, 10.206], [-13.413, 1.841, 10.206], [-8.972, 4.496, 10.206], [-3.998, 4.496, 10.206], [-13.947, 4.496, 10.206], [-9.952, 0.651, 10.945], [-4.977, 0.651, 10.946], [-14.923, 0.658, 10.957], [-7.466, 3.307, 10.95], [-2.486, 3.311, 10.948], [-12.439, 3.311, 10.952], [-5.74, 2.54, 11.322], [-0.758, 2.546, 11.328], [-10.715, 2.537, 11.323], [-6.705, 5.191, 11.326], [-1.722, 5.204, 11.326], [-11.676, 5.196, 11.327], [-8.22, 3.424, 12.734], [-3.229, 3.456, 12.724], [-13.178, 3.46, 12.741], [-9.208, 0.779, 12.73], [-4.232, 0.784, 12.717], [-14.176, 0.806, 12.747], [-7.468, 0.035, 13.075], [-2.493, 0.052, 13.078], [-12.439, 0.053, 13.075], [-9.955, 2.668, 13.076], [-4.971, 2.715, 13.061], [-0.003, 2.727, 13.079], [-5.958, 4.152, 13.884], [-0.985, 4.18, 13.884], [-10.916, 4.131, 13.891], [-6.496, 1.494, 13.889], [-1.518, 1.512, 13.901], [-11.448, 1.488, 13.898], [-7.509, 2.994, 14.577], [-2.533, 3.01, 14.586], [-12.459, 3.016, 14.598], [-9.904, 0.306, 14.587], [-4.95, 0.364, 14.568], [-14.89, 0.37, 14.592], [-8.19, 4.817, 14.926], [-3.264, 4.844, 14.951], [-13.148, 4.876, 14.954], [-9.192, 2.138, 14.972], [-4.228, 2.175, 14.867], [-14.196, 2.244, 14.941], [-14.949, 5.575, 17.076], [-27.17, 7.824, 17.057], [-17.276, 4.0, 16.953], [-22.211, 5.825, 16.89], [-19.806, 7.535, 16.936], [-24.828, 4.29, 16.945], [-17.271, 6.675, 16.961], [-14.858, 8.161, 16.735], [-19.803, 4.856, 17.007], [-24.723, 6.959, 16.844], [-22.204, 8.482, 17.087], [-27.296, 5.2, 16.77], [-16.077, 7.738, 18.963], [-13.618, 4.094, 18.966], [-18.629, 5.93, 19.032], [-23.588, 7.676, 19.036], [-21.062, 4.16, 19.076], [-26.04, 5.97, 18.907], [-16.198, 5.058, 19.096], [-13.627, 6.758, 18.969], [-18.603, 8.567, 19.001], [-23.541, 5.039, 18.992], [-21.115, 6.82, 18.976], [-25.999, 8.667, 19.052], [-14.856, 5.914, 21.074], [-27.292, 7.684, 21.074], [-17.343, 4.144, 21.074], [-22.318, 5.914, 21.074], [-19.83, 7.684, 21.074], [-24.805, 4.144, 21.074], [-17.343, 6.799, 21.074], [-14.856, 8.57, 21.074], [-19.83, 5.029, 21.074], [-24.805, 6.799, 21.074], [-22.317, 8.57, 21.074], [-27.292, 5.029, 21.074], [-16.099, 7.684, 23.171], [-13.612, 4.144, 23.171], [-18.587, 5.914, 23.171], [-23.561, 7.684, 23.171], [-21.074, 4.144, 23.171], [-26.048, 5.914, 23.171], [-16.099, 5.029, 23.171], [-13.612, 6.799, 23.171], [-18.587, 8.57, 23.171], [-23.561, 5.029, 23.171], [-21.074, 6.799, 23.171], [-26.048, 8.57, 23.171]]}, "structure_relaxed_by_DFT": {"cell_angstrom": [[0.0, 5.311, 0.0], [-14.923, 0.0, 0.0], [0.0, 0.0, 28.671]], "elements": ["O", "O", "O", "O", "O", "O", "Ga", "Ga", "Ga", "Ga", "Ga", "Ga", "O", "O", "O", "O", "O", "O", "Ga", "Ga", "Ga", "Ga", "Ga", "Ga", "O", "O", "O", "O", "O", "O", "O", "O", "O", "O", "O", "O", "Ga", "Ga", "Ga", "Ga", "Ga", "Ga", "O", "O", "O", "O", "O", "O", "Ga", "Ga", "Ga", "Ga", "Ga", "Ga", "O", "O", "O", "O", "O", "O", "O", "O", "O", "O", "O", "O", "Ga", "Ga", "Ga", "Ga", "Ga", "Ga", "O", "O", "O", "O", "O", "O", "Ga", "Ga", "Ga", "Ga", "Ga", "Ga", "O", "O", "O", "O", "O", "O", "Pd", "Pd", "Pd", "Pd", "Pd", "Pd", "Cu", "Cu", "Cu", "Cu", "Cu", "Cu", "Pd", "Pd", "Pd", "Pd", "Pd", "Pd", "Cu", "Cu", "Cu", "Cu", "Cu", "Cu", "Pd", "Pd", "Pd", "Pd", "Pd", "Pd", "Cu", "Cu", "Cu", "Cu", "Cu", "Cu", "Pd", "Pd", "Pd", "Pd", "Pd", "Pd", "Cu", "Cu", "Cu", "Cu", "Cu", "Cu"], "positions_angstrom": [[-8.204, 4.218, 5.5], [-3.229, 4.218, 5.5], [-13.178, 4.218, 5.5], [-9.21, 1.563, 5.5], [-4.236, 1.563, 5.5], [-14.185, 1.563, 5.5], [-7.628, 0.678, 5.912], [-2.653, 0.678, 5.912], [-12.602, 0.678, 5.912], [-9.786, 3.334, 5.912], [-4.812, 3.334, 5.912], [-14.761, 3.334, 5.912], [-5.939, 4.802, 6.48], [-0.965, 4.802, 6.48], [-10.914, 4.802, 6.48], [-6.5, 2.147, 6.481], [-1.526, 2.147, 6.481], [-11.475, 2.147, 6.481], [-7.426, 3.638, 7.292], [-2.451, 3.638, 7.292], [-12.4, 3.638, 7.292], [-9.988, 0.983, 7.292], [-5.014, 0.983, 7.292], [-0.039, 0.983, 7.292], [-8.238, 0.244, 7.727], [-3.264, 0.244, 7.727], [-13.213, 0.244, 7.727], [-9.175, 2.899, 7.727], [-4.201, 2.899, 7.727], [-14.15, 2.899, 7.727], [-5.742, 1.14, 9.079], [-0.768, 1.14, 9.079], [-10.716, 1.14, 9.079], [-6.696, 3.795, 9.079], [-1.721, 3.795, 9.079], [-11.67, 3.795, 9.079], [-9.947, 3.031, 9.455], [-4.972, 3.031, 9.455], [-14.921, 3.031, 9.455], [-7.466, 0.375, 9.455], [-2.491, 0.375, 9.455], [-12.44, 0.375, 9.455], [-8.438, 1.841, 10.206], [-3.464, 1.841, 10.206], [-13.413, 1.841, 10.206], [-8.972, 4.496, 10.206], [-3.998, 4.496, 10.206], [-13.947, 4.496, 10.206], [-9.949, 0.65, 10.953], [-4.976, 0.649, 10.954], [-14.924, 0.655, 10.962], [-7.465, 3.305, 10.958], [-2.488, 3.31, 10.955], [-12.437, 3.309, 10.958], [-5.736, 2.545, 11.304], [-0.757, 2.552, 11.31], [-10.712, 2.542, 11.309], [-6.708, 5.196, 11.307], [-1.726, 5.21, 11.31], [-11.678, 5.203, 11.308], [-8.219, 3.428, 12.715], [-3.226, 3.46, 12.706], [-13.184, 3.471, 12.716], [-9.208, 0.783, 12.713], [-4.232, 0.789, 12.699], [-14.173, 0.817, 12.724], [-7.47, 0.036, 13.069], [-2.502, 0.055, 13.079], [-12.438, 0.063, 13.068], [-9.949, 2.672, 13.079], [-4.962, 2.716, 13.057], [-0.003, 2.735, 13.07], [-5.956, 4.16, 13.854], [-0.983, 4.194, 13.857], [-10.922, 4.149, 13.855], [-6.492, 1.501, 13.852], [-1.515, 1.524, 13.872], [-11.452, 1.507, 13.867], [-7.493, 2.996, 14.577], [-2.52, 3.02, 14.598], [-12.457, 3.03, 14.585], [-9.913, 0.311, 14.594], [-4.969, 0.372, 14.582], [-14.895, 0.384, 14.581], [-8.193, 4.829, 14.884], [-3.271, 4.861, 14.914], [-13.161, 4.884, 14.913], [-9.194, 2.162, 14.937], [-4.213, 2.181, 14.827], [-14.192, 2.26, 14.902], [-14.934, 5.638, 17.041], [-27.174, 7.78, 17.003], [-17.268, 4.067, 16.903], [-22.211, 5.807, 16.821], [-19.824, 7.549, 16.884], [-24.816, 4.257, 16.889], [-17.273, 6.742, 16.913], [-14.851, 8.209, 16.693], [-19.799, 4.858, 16.973], [-24.737, 6.923, 16.811], [-22.23, 8.476, 17.045], [-27.29, 5.163, 16.729], [-16.059, 7.714, 18.896], [-13.604, 4.08, 18.883], [-18.599, 5.909, 18.948], [-23.579, 7.644, 18.967], [-21.048, 4.127, 19.001], [-26.023, 5.926, 18.846], [-16.169, 5.02, 19.029], [-13.594, 6.741, 18.922], [-18.573, 8.538, 18.924], [-23.528, 5.013, 18.919], [-21.094, 6.778, 18.908], [-25.993, 8.623, 18.977], [-14.854, 5.905, 20.976], [-27.29, 7.676, 20.976], [-17.341, 4.135, 20.976], [-22.315, 5.905, 20.976], [-19.828, 7.676, 20.976], [-24.802, 4.135, 20.976], [-17.341, 6.79, 20.976], [-14.853, 8.561, 20.976], [-19.828, 5.02, 20.976], [-24.802, 6.79, 20.976], [-22.315, 8.561, 20.976], [-27.29, 5.02, 20.976], [-16.097, 7.676, 23.074], [-13.61, 4.135, 23.074], [-18.584, 5.905, 23.074], [-23.559, 7.676, 23.074], [-21.072, 4.135, 23.074], [-26.046, 5.905, 23.074], [-16.097, 5.02, 23.074], [-13.61, 6.791, 23.074], [-18.584, 8.561, 23.074], [-23.559, 5.02, 23.074], [-21.072, 6.791, 23.074], [-26.046, 8.561, 23.074]]}, "run_times": ["search of a film's placings with PET-MAD (138 atoms): 120 s on 16 vCPUs (Intel Xeon).", "r²SCAN+rVV10 relaxation of a slab, 5 runs (48 to 138 atoms): 81 to 387 s each on 16 vCPUs (AMD EPYC, Intel Xeon).", "r²SCAN+rVV10 levels of a slab (138 atoms): 120 s on 16 vCPUs (AMD EPYC)."]}